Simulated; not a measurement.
{"formula": "Tl3Sc2CrS6", "space_group": "C2/m", "property": "effective masses", "method": {"name": "r²SCAN without spin–orbit coupling or phonons, as the bare bands' conductivity masses, averaged over each edge's carriers at 300 K", "program": "The DFT code and BoltzTraP2 26.3.1", "known_error": "We have no test on magnets, whose masses depend strongly on the functional."}, "notes": ["A carrier's mass is the harmonic mean over directions.", "The distance to the next band is the least at one k-point, among the states within 0.1 eV of the edge.", "Spin–orbit coupling on its heavy atoms can change the masses markedly.", "The moments are held in their order, which a real crystal may have lost at 300 K. Another order, even of nearly the same energy, can halve or double a heavy mass.", "The remaining notes are on the crystal's structure and ground state.", "r²SCAN can choose the wrong magnetic order, or give one to a crystal that really has none."], "caution": "Some of these results are doubtful; see the notes after them.", "structure": {"cell": {"a": 6.457, "b": 11.186, "c": 7.754, "beta": 106.09}, "sites": [["Tl", "2a", 0, 0, 0], ["Tl", "4g", 0, 0.3289, 0], ["Sc", "4h", 0, 0.1667, 0.5], ["Cr", "2d", 0, 0.5, 0.5], ["S", "4i", 0.2438, 0, 0.6876], ["S", "8j", 0.2202, 0.3409, 0.6827]], "relaxed_in": "r²SCAN", "starting_structure": "a calculated one from the Alexandria database"}, "values": {"electron_mass_mₑ": 1.8, "electron_masses_by_direction_mₑ": {"at 4° from a": 0.94, "along b": 2.8, "at 4° from the normal to the ab plane": 3.6}, "electron_density_of_states_mass_mₑ": 4.4, "effective_density_of_conduction_states_at_300_K_per_cm3": 2.3e+20, "distance_to_the_next_conduction_band_of_its_spin_eV": 0.03, "hole_mass_mₑ": 0.4, "hole_masses_by_direction_mₑ": {"normal to the ab plane": 0.18, "along a": 0.93, "along b": 0.95}, "hole_density_of_states_mass_mₑ": 0.53, "effective_density_of_valence_states_at_300_K_per_cm3": 9.8e+18, "distance_to_the_next_valence_band_of_its_spin_eV": 0.83}, "ground_state": {"method": "r²SCAN", "program": "dft", "energy_above_hull_meV_per_atom": 28, "magnetic_order": "antiferromagnetic"}, "notes_on_the_results": {"notes": ["HSE06 puts a band edge in another valley, so the masses may differ from these.", "The magnetic cell is twice as large as the crystal's primitive cell. That folds the bands, so the next band can be the same one, brought from another wavevector.", "The remaining notes are on the crystal's structure and ground state.", "Without a U, the gap in r²SCAN of a compound with moments on an open d shell can be several times too narrow."]}, "run_times": {"this_property": ["r²SCAN single point with band energies, 7 runs (24 atoms, 80 k-points, spin-polarised): from 17 s (bands at 37 k-points) to 2.7 min (bands at 320 k-points) on 16 vCPUs, summing to 7.9 min.", "BoltzTraP2, band interpolation and Boltzmann transport (24 atoms, 8 bands, 785 irreducible k-points): 27 s on 4 vCPUs (Intel Xeon).", "Together these used 2.1 vCPU-hours."]}}